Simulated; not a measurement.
{"formula": "KPdPu2Se4", "space_group": "Cmcm", "property": "relaxed structure and formation energy", "method": {"name": "r²SCAN+rVV10", "program": "dft", "known_error": "On compounds of Pa to Cm in our tests, with or without rVV10, it missed over 50 measured formation enthalpies by 0.07 to 0.08 eV per atom and 147 volumes by 2.2% on average."}, "notes": ["A learned potential took the relaxation's first steps, and DFT finished it. No distortion of lower symmetry was looked for, except any that an order of spins or orbitals brings, so the crystal may be unstable against one.", "The values with spin–orbit coupling rest on a further run, with no atom moved and the spins started along c. All the others leave it out. With Pa to Cm we haven't tested the coupling's effect on the formation energy against measurement, and it can differ much between functionals and between programs.", "The hull is built from a list of measured and predicted phases of these elements, in the same method. Most of those were relaxed by a learned potential and then loosely by DFT, which in a few left the potential's cell as it was.", "In our tests the cohesive energies of 22 transition metals missed by 0.4 eV per atom on average, and a compound carries its elements' errors in proportion.", "In our tests the cohesive energies of Th to Cm missed by up to 1 eV per atom.", "The density takes Pu's mass number as 244.", "The states at the Fermi level are averaged over about 0.1 eV.", "A label such as Se1 counts that element's sites, in the structure's order.", "Our list of phases has no other structure of this formula, so none was compared.", "A partly filled 5f shell has several states in r²SCAN, and a calculation can end in one that is up to 0.1 eV per atom above the lowest, with another gap and another ranking of the magnetic orders. In our tests, r²SCAN's volumes for metals with moments on plutonium ran from 6% too small to 10% too large.", "The moments on plutonium are the spins alone, without the orbital moment, which opposes the spin and is usually as large or larger. The real moments on plutonium, and their order, may be quite different, and in many such metals they vanish. With five 5f electrons plutonium's real moment is about 1 μB at most, and with six it is zero, so a larger spin here doesn't mean a larger real moment.", "Plutonium has no stable isotope, so this crystal is radioactive.", "DFT can miss strong correlation in the 5f bands of plutonium, so the real states at the Fermi level may be quite different.", "r²SCAN+rVV10 can give a metal moments that are too large, or that the real one lacks, and can choose the wrong order."], "caution": "Some of these results are doubtful; see the notes after them.", "structure": {"cell": {"a": 4.11, "b": 14.315, "c": 14.346}, "sites": [["K", "4c", 0, 0.1168, 0.25], ["Pd", "4c", 0, 0.8453, 0.25], ["Pu", "8f", 0, 0.3669, 0.066], ["Se", "4a", 0, 0, 0], ["Se", "4c", 0, 0.4447, 0.25], ["Se", "8f", 0, 0.2676, 0.6098]], "relaxed_in": "r²SCAN+rVV10", "before_relaxation": {"source": "a calculated one from the Alexandria database", "space_group": "Cmcm", "cell": {"a": 4.159, "b": 14.128, "c": 14.488}, "sites": [["K", "4c", 0, 0.1156, 0.25], ["Pd", "4c", 0, 0.8385, 0.25], ["Pu", "8f", 0, 0.3672, 0.0659], ["Se", "4a", 0, 0, 0], ["Se", "4c", 0, 0.4397, 0.25], ["Se", "8f", 0, 0.2662, 0.6057]]}}, "values": {"formation_energy_eV_per_atom": -1.535, "energy_above_hull_meV_per_atom": 39, "cohesive_energy_eV_per_atom": 4.48, "band_gap_eV": 0.0, "states_at_fermi_level_per_eV_per_atom": 0.52, "unenhanced_sommerfeld_coefficient_mJ_per_K2_per_mol_of_atoms": 1.23, "density_g_per_cm3": 7.47, "volume_Å3_per_atom": 26.38, "magnetic_order": "ferromagnetic", "kind_of_order_is_decided_in_this_method": false, "net_moment_μB_per_formula_unit": 9.33, "formation_energy_with_spin_orbit_eV_per_atom": -1.52, "band_gap_with_spin_orbit_eV": 0.0, "states_at_fermi_level_with_spin_orbit_per_eV_per_atom": 0.89, "dimensions_of_bonding": 3, "is_polar": false, "nearest_neighbours_Å": {"Pd–Se": 2.5, "Pu–Se": 2.86, "K–Se": 3.21}, "neighbours": {"K": "8 Se (2 at 3.21, 4 at 3.32 and 2 at 3.96 Å) and 3 Pd (2 at 3.86 and 1 at 3.89 Å) [1 more Se at 4.69 Å]", "Pd": "4 Se (2 at 2.50 and 2 at 2.58 Å) and 4 Pu at 3.36 Å [PdSe₄ tetrahedron, angles 102 to 111°]", "Pu": "6 Se (1 at 2.86, 3 at 2.89 and 2 at 2.96 Å) and 2 Pd at 3.36 Å [PuSe₆ octahedron, angles 82 to 93°]", "Se1": "4 Pu at 2.96 Å and 2 K at 3.96 Å", "Se2": "2 Pd at 2.50 Å (111° apart), 2 Pu at 2.86 Å and 2 K at 3.21 Å", "Se3": "1 Pd at 2.58 Å, 3 Pu at 2.89 Å and 2 K at 3.32 Å"}, "lowest_mixture_of_other_formulas": [{"formula": "KPuSe2", "space_group": "R-3m", "share_of_atoms": 0.5, "formation_energy_eV_per_atom": -1.837, "structure_is_from": "Alexandria"}, {"formula": "Pu2Se3", "space_group": "Pnma", "share_of_atoms": 0.312, "formation_energy_eV_per_atom": -1.929, "structure_is_from": "the Materials Project"}, {"formula": "Pd7Se4", "space_group": "P2_12_12", "share_of_atoms": 0.153, "formation_energy_eV_per_atom": -0.303, "structure_is_from": "the Materials Project"}, {"formula": "Pd4Se", "space_group": "P-42_1c", "share_of_atoms": 0.035, "formation_energy_eV_per_atom": -0.178, "structure_is_from": "the Materials Project"}], "energy_above_that_mixture_meV_per_atom": 39}, "notes_on_the_results": {"notes": ["Through its 4 Se, Pd shares edges with 4 Pu, and corners with 2 Pd (Pd–Se–Pd 111°) and 2 Pu. Through its 6 Se, Pu shares edges with 2 Pd and 5 Pu, and corners with 1 Pd and 3 Pu (Pu–Se–Pu 134 to 180°). That count leaves out K.", "The formation energy is relative to bcc K, fcc Pd (ferromagnetic in r²SCAN+rVV10, unlike the real metal; the moments lower that metal by about 10 meV per Pd atom), distorted δ-Pu (not its usual form, antiferromagnetic in r²SCAN+rVV10, unlike the real metal) and trigonal Se.", "The magnetic order is undecided, since the lowest states are too close to rank with confidence.", "Spin–orbit coupling's change in the states at the Fermi level is so large that it may come from a sharp peak in the density of states, and is then unreliable."]}, "run_times": {"relaxation_and_ground_state": ["The learned potential PET-OMat, first guess at the structure, which DFT may not use (16 atoms): 11 s on 4 vCPUs (Intel Xeon).", "r²SCAN+rVV10 single point, with its SCF unconverged (16 atoms, 24 k-points, spin-polarised): 8.6 min on 4 vCPUs (Intel Xeon).", "r²SCAN+rVV10 single point, 13 runs (spin-polarised): from 51 s (16 atoms, 80 k-points, light settings) to 14 min (32 atoms, 48 k-points, light settings) on 16 vCPUs, summing to 77 min.", "r²SCAN+rVV10 single point, 4 runs (spin-polarised): from 8.2 min (16 atoms, 240 k-points) to 16 min (32 atoms, 120 k-points) on 32 vCPUs (Intel Xeon), summing to 45 min.", "r²SCAN+rVV10 relaxation (16 atoms, 96 k-points, spin-polarised, 6 steps): 10 min on 16 vCPUs (Intel Xeon).", "r²SCAN+rVV10 single point with band energies, 3 runs (16 atoms, 240 k-points, spin-polarised): from 8.9 min (bands at 7 k-points) to 13 min (bands at 15 k-points) on 32 vCPUs (Intel Xeon), summing to 33 min.", "r²SCAN+rVV10 single point with density of states (16 atoms, 40 k-points, 320-point k-mesh for the density of states, spin-polarised): 8.6 min on 16 vCPUs (Intel Xeon).", "r²SCAN+rVV10+SOC single point with density of states (16 atoms, 40 k-points, 320-point k-mesh for the density of states): 44 min on 16 vCPUs (Intel Xeon).", "Together these used 80 vCPU-hours."]}}